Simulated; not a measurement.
{"formula": "Zn2MnTa2O8", "space_group": "C2/c", "property": "barrier to an ion's migration", "of": {"ion": "Zn", "charge": 2, "mechanism": "vacancy", "path": "the easiest"}, "method": {"name": "r²SCAN+U (U = 1.7 eV on Mn) in a supercell, on paths from nudged elastic bands in the learned potential PET-OMat", "program": "The DFT code, with UPET 0.3.1 and ASE 3.30 for the paths", "known_error": "For doubly charged ions in magnets we have compared only two barriers with measurements, and r²SCAN+U was within the measured range for Co in CoO, and 0.4 eV above it for Ni in NiO, where half of that came from a saddle that ended in a higher electronic state."}, "notes": ["The barrier is the least energy, above the lowest form of one isolated vacancy, at which the hops that were found join into an endless path. The energy to make the vacancy, its binding to other defects, and zero-point motion are left out.", "The supercell has 104 atoms and repeats every 7.9 Å, with the crystal's lattice held. The vacancy is made by removing Zn²⁺, against a uniform background charge, so no polaron goes with it.", "The potential's own figures and the size corrections come from structures that the learned potential PET-OMat relaxed and DFT didn't. The potential was trained on PBE, and has no notion of charge.", "Each energy has its own size correction, for the strain between the defect and its periodic copies, which the potential finds in a cell of 312 atoms. By a sum over point charges, the charge's interaction with its copies makes the barrier too high by about 1.6 eV divided by the static permittivity, which wasn't calculated.", "The search follows a limited number of forms and hops, and can miss a lower path.", "Fixed settings of the search for hops, unless a run says otherwise: BFGS relaxes the defect's forms to 0.015 eV/Å or for 150 steps, whichever comes first. Each hop is first relaxed halfway along, in up to 5 of the roomiest ways past the atoms in between. Only hops that may bear on a barrier, and a few more, get a band, by one of those ways. Another way gets one only if its middle lies below that band's top, so a lower way can be missed. A band starts with 5 to 9 images between its ends, and has springs of 1 eV/Å² and the improved tangent. FIRE moves it to 0.3 eV/Å or for 25 steps, and then, with its top image climbing and looser limits for the others, to 0.04 eV/Å or for 80 steps. A band that passes a resting place is split there. A top image that hasn't settled is then moved on its own, by BFGS. A hop is given up if its ends relax to other places, if over 0.12 eV/Å is left on its top image, or if an atom jumps over 2.2 Å between images. In a larger cell BFGS relaxes each form and saddle to 0.01 eV/Å or for 110 steps, with a saddle kept from moving along its unstable mode, or along its band if none is found. It counts as lost there if its fastest atom's distance to one of its 4 nearest neighbours changes by over 0.3 Å. Any band still running 120 minutes into the search is stopped, and so is any relaxation at 180 minutes.", "Fixed settings of the denser bands in PET-OMat: up to 12 hops that still have no saddle, and may decide the easiest path or the barrier that was asked for, get such bands from two starts, and keep the lower. Those have 7 to 35 images between their ends, whatever number the run has set, and springs of 5 eV/Å². FIRE moves them whole for up to 250 steps, and only then do their top images climb, by BFGS. They are given up 220 minutes into the search, and in this potential the search's other two limits on time are 180 minutes longer than usual.", "Fixed settings of DFT's correction of a hop: it takes up to 10 quasi-Newton steps, which start from the potential's force constants and move no atom over 0.2 Å. They end once the next is predicted to change the energy by under 0.02 eV, or 0.06 after the last that is allowed, and that change is added. A saddle whose first forces reach 0.15 eV/Å (rms) is also tested by a step off it, if any step is left.", "The values leave out spin–orbit coupling.", "The remaining notes are on the crystal's structure and ground state.", "In our tests on oxides of divalent Mn or Ni, the gap in r²SCAN with a U was mostly too narrow, by up to 1.8 eV.", "r²SCAN+U can choose the wrong magnetic order, or give one to a crystal that really has none."], "caution": "Some of these results are doubtful; see the notes after them.", "values": {"barrier_eV": 0.72, "path_crosses_the_crystal": "in the bc plane", "hops_calculated_in_DFT": [{"between": "two Zn sites", "length_Å": 3.23, "saddle_above_the_lowest_form_eV": 0.72}, {"between": "two Zn sites", "length_Å": 3.18, "direction": "in the bc plane", "saddle_above_the_lowest_form_eV": 0.72}, {"between": "two Zn sites", "length_Å": 2.95, "saddle_above_the_lowest_form_eV": 0.86}], "neighbours_of_the_moving_ion": {"at_the_limiting_saddle": "3 O at 1.79 to 1.98 Å, 1 more O at 2.53 Å and 2 Zn at 2.67 to 2.85 Å", "nearest_other_atom_there": "O at 2.81 Å", "nearest_O_there_had_they_not_moved": "1.51 to 1.96 Å", "nearest_O_when_it_is_on_its_lattice_site": "4 at 1.95 to 2.11 Å"}, "size_correction_in_the_barrier_eV": -0.03, "by_the_learned_potential_alone": {"barrier_eV": 0.8, "energies_along_the_limiting_hop_without_size_correction_eV": [0.0, 0.25, 0.49, 0.67, 0.82, 0.38, 0.0], "limiting_hop_bows_by_Å": 0.4}}, "structure": {"cell": {"a": 19.35, "b": 5.911, "c": 5.243, "beta": 90.22}, "sites": [["Zn", "8f", 0.22, 0.1522, 0.2341], ["Mn", "4e", 0, 0.156, 0.25], ["Ta", "8f", 0.1173, 0.3404, 0.7339], ["O", "8f", 0.0609, 0.1254, 0.5935], ["O", "8f", 0.0718, 0.3908, 0.0656], ["O", "8f", 0.1805, 0.396, 0.4354], ["O", "8f", 0.1941, 0.1466, 0.8649]], "relaxed_in": "r²SCAN+U (U = 1.7 eV on Mn)", "starting_structure": "a measured one from the Crystallography Open Database"}, "ground_state": {"method": "r²SCAN+U", "program": "dft", "energy_above_hull_meV_per_atom": 8, "magnetic_order": "antiferromagnetic"}, "notes_on_the_results": {"notes": ["The supercell's net moment is 0.0 μB with the vacancy at rest, and 0.0 at the saddle. Each was started from one pattern of spins, and other states of the spins or orbitals, which weren't searched, could shift the barrier.", "On the potential's vacancy and saddle, r²SCAN+U found forces of 0.15 eV/Å (rms). Relaxing them in r²SCAN+U moved atoms by up to 0.07 Å. That took 1 step for the vacancy and 2 steps for the saddle.", "Of 4 candidate hops, the potential has a finished band for each. With no correction for the cell's size, it has the limiting hop's top at 0.82 eV. The lowest hop that this calculation left to the potential is one of 3.18 Å, with its top at 1.06 eV.", "No barrier is given for all three directions, since Zn's sites don't join up in all three directions by hops of up to 5.4 Å, the longest that the search follows.", "To the potential this lattice is squeezed, with a mean pressure of 5.8 GPa, which can shift its own values. PET-OMat learned the oxides and fluorides of Mn with a Hubbard U. PET-OMat takes no spins as input, and learned mostly from parallel ones.", "In the supercell the potential has 0.82 eV for the saddle that limits its own easiest path, and on the same structures, with no atom moved, a second potential, MACE-MPA-0, has 0.83 eV."]}, "run_times": {"this_property": ["The learned potential PET-OMat, relaxations and nudged elastic bands for a vacancy's hops, then single points of the smaller cell in MACE-MPA-0 (103 atoms, at least 4 paths, minima and saddles relaxed again with 311 atoms): 3.8 min on 16 vCPUs (AMD EPYC).", "The learned potential PET-OMat, finite-difference Hessian to precondition DFT's steps, 4 runs (103 atoms): 65 s to 2.2 min each on 4 vCPUs, summing to 6.5 min.", "r²SCAN+U single point, 11 runs (103 atoms, 1 k-point, spin-polarised, charged cell): 20 to 32 s each on 16 vCPUs (AMD EPYC), summing to 4.6 min.", "Together these used 2.7 vCPU-hours."]}}